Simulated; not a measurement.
{"formula": "C10H20Cl2N2O2Si2", "space_group": "P2_1/c", "property": "band gap", "method": {"name": "HSE06, without phonons or spin–orbit coupling, but for the values that name the coupling", "program": "dft", "known_error": "In our tests on crystals of molecules or rare-gas atoms, HSE06's gap was 2 to 4.6 eV narrower than our G₀W₀'s and 3.8 narrower than one measured band gap, though 0.3 above one edge of absorption."}, "notes": ["HSE06's band edges were sought on its k-mesh, at points where the ground state's bands lie at or near their edges, and where its own levels pointed to a narrower gap. So a place that symmetry doesn't fix is usually taken from those bands, and is only rough.", "Coordinates of k are in the reciprocal axes of the conventional cell."], "structure": {"cell": {"a": 7.044, "b": 9.097, "c": 11.717, "beta": 102.63}, "sites": [["N", "4e", 0.007, 0.1436, 0.0406], ["H", "4e", -0.0089, 0.129, 0.5173], ["H", "4e", 0.0995, 0.695, 0.8631], ["H", "4e", 0.2028, 0.6672, 0.6146], ["H", "4e", 0.1981, 0.2118, 0.3705], ["H", "4e", 0.2908, 0.603, 0.4937], ["H", "4e", 0.3562, 0.1343, 0.9045], ["H", "4e", 0.4448, 0.1948, 0.3646], ["H", "4e", 0.4163, 0.0559, 0.5468], ["H", "4e", 0.4452, 0.7112, 0.8927], ["H", "4e", 0.4336, 0.5444, 0.8119], ["Si", "4e", 0.2648, 0.1771, 0.6907], ["C", "4e", 0.0169, 0.2082, 0.5893], ["C", "4e", 0.1604, 0.06, 0.0788], ["C", "4e", 0.1692, 0.5947, 0.538], ["C", "4e", 0.3209, 0.2301, 0.8481], ["C", "4e", 0.4714, 0.1173, 0.6271], ["O", "4e", 0.3051, 0.1118, 0.1498], ["Cl", "4e", 0.1655, 0.5582, 0.2219]], "relaxed_in": "r²SCAN+rVV10", "starting_structure": "a measured one from the Crystallography Open Database"}, "values": {"band_gap_eV": 5.93, "gap_type": "indirect", "valence_top_at": "Γ", "conduction_bottom_at": "zone-boundary point k = (0.5, 0.5, −0.5)", "least_direct_gap_eV": 5.97, "least_direct_gap_at": "near k = (0, 0.27, 0)", "band_gap_with_spin_orbit_eV": 5.93}, "ground_state": {"method": "r²SCAN+rVV10", "program": "dft", "energy_above_hull_meV_per_atom": 230, "band_gap_eV": 4.89, "magnetic_order": "none"}, "notes_on_the_results": {"notes": ["Spin–orbit coupling doesn't change the gap in r²SCAN on this structure, and so is taken not to change HSE06's."]}, "run_times": {"this_property": ["HSE06 single point with band energies (76 atoms, 12 k-points, bands at 7 k-points): 60 s on 32 vCPUs (Intel Xeon).", "r²SCAN single point, 2 runs (76 atoms): 6 s (16 k-points) and 15 s (60 k-points) on 16 vCPUs (AMD EPYC).", "r²SCAN single point with band energies, 2 runs (76 atoms, 16 k-points): 24 s (bands at 47 k-points) and 33 s (bands at 35 k-points) on 16 vCPUs (Intel Xeon).", "r²SCAN+SOC single point with band energies (76 atoms, 16 k-points, with a search for the band edges over many further k-points): 38 s on 16 vCPUs (Intel Xeon).", "Together these used 63 vCPU-minutes.", "Of these, the runs added for a study of the band edges with spin–orbit coupling (methods run: r²SCAN, r²SCAN+SOC) used 31 vCPU-minutes.", "A calculation may also rest on runs that weren't added for it."]}}